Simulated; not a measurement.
{"reaction": "Cu(nacnac)(NH3) → Cu(nacnac) + NH3", "what": "Loss of NH3 from ammine(N,N'-dimethyl-2,4-pentanediiminato)copper as a neutral molecule, in the gas", "ligands": {"nacnac": "N,N'-dimethyl-2,4-pentanediiminato", "NH3": "ammine"}, "about": "Each species is calculated as one uncharged molecule in vacuum, in its lowest form found, whatever its form in a real solid, liquid or vapour. Molecules are chosen to fill series, and some have never been made.", "series": ["Loss of L from Cu(nacnac)L as a neutral molecule, in the gas", "Loss of NH3 from Cu(NH3)Z as a neutral molecule, in the gas"], "method": {"program": "The DFT code, in Gaussian basis sets, with all electrons and scalar relativity (X2C).", "structures": "Shapes, conformers and spins were searched with the learned potential OrbMol-v2. The lowest few of each spin were then relaxed in PBE0-D3(BJ), which also gave the harmonic vibrations. That used x2c-TZVPPall on C and H, and the energies' basis on other atoms.", "energies": "Single points on those structures, each with a search for lower electronic states, in x2c-TZVPPall (quadruple zeta from K on) with added diffuse functions, and with no counterpoise correction. Open shells are unrestricted, and so is a singlet where that lowers it. Each species has the spin that is lowest in ωB97M-V, which is the main method. ωB97M(2) is a double hybrid. Its second-order term can fail badly for a partly filled d shell, above all in the first row.", "CCSD(T)": "On restricted Hartree–Fock orbitals, in x2c-TZVPPall, plus MP2's change on going to x2c-QZVPPall with added diffuse functions. Hf to Hg instead have cc-pwCVTZ-PP and cc-pwCVQZ-PP, with core potentials. The valence is correlated, with any shells just under it, and the rest is frozen. It isn't extrapolated to a complete basis.", "thermal_terms": "An ideal gas at 1 bar, of rigid rotors with PBE0-D3(BJ)'s unscaled harmonic vibrations. The entropy of modes under about 100 cm⁻¹ is damped by Grimme's formula. Only one conformer counts, so entropies and free energies of floppy molecules are rough. All the methods share these terms, and the spin–orbit shift.", "charges_and_bond_orders": "Intrinsic charges and spin populations come from the DFT code's own form of intrinsic atomic orbitals, and bond orders are Wiberg–Mayer indices in similar orbitals.", "spin_orbit_coupling": "Only degenerate radicals' first-order lowering is counted, from their PBE0 orbitals, or for a free atom from the DFT code's built-in PBE atom."}, "check_against_measurements": "On 25 measured binding enthalpies of neutral ligands (mostly CO on transition metals, and amines and ethers on group 13), ωB97M-V is off by a mean of 13 kJ/mol (12%), and misses the marks that were set beforehand. Its changes between like molecules are 52% off, and 23 of the 27 clear ones have the right sign. The other methods' mean errors are PBE0-D3(BJ) 14% (a miss), r²SCAN-D4 17% (a miss), ωB97M(2) 27% (a miss), CCSD(T) 9.9% on 18. CCSD(T)'s leaves out 2 cases with a free Cu atom or opposed spins, withheld by a rule made after this check showed that such values can be far off.", "check_of_the_search": "Of 139 random reactions that were searched again, with 2.5 times the effort and other random starts, 0 of 263 species and 2 of 32 saddles came out over 4 kJ/mol lower. The largest fall in a barrier was 41 kJ/mol (13%). The reaction enthalpies moved by a mean of 0.1 kJ/mol (0.04%). That leaves out 1 whose repeat hadn't ended.", "products_less_reactants": {"enthalpy_at_298_K_kJ_per_mol": {"ωB97M-V": 69.9, "PBE0-D3(BJ)": 70.1, "r²SCAN-D4": 73.6, "ωB97M(2)": 73.6, "CCSD(T)": 66.8}, "agreement": "The 5 values agree on its sign. They span 7 kJ/mol, or 10% of ωB97M-V's.", "its_parts_kJ_per_mol": {"ωB97M-V electronic energy": 76.5, "spin–orbit shift": 0.0, "PBE0-D3(BJ) zero-point energy": -7.2, "heating to 298 K": 0.7}, "PBE0-D3(BJ)_entropy_at_298_K_J_per_mol_K": 125, "ωB97M-V_Gibbs_energy_at_1_bar_kJ_per_mol": {"298 K": 33, "500 K": 5, "700 K": -22}, "D3(BJ)_dispersion's_part_of_PBE0's_value_kJ_per_mol": 7.7}, "the_broken_bond_in_PBE0-D3(BJ)": {"ligand": "NH3", "distances_Å": {"Cu–N": 2.006}, "bond_order": 0.28, "relaxed_force_constant_N_per_m": 95, "ligand's_intrinsic_charge_e": 0.12, "ligand's_Bader_charge_e": 0.1, "electronic_energy_to_part_the_unrelaxed_fragments_kJ_per_mol": 100, "their_relaxation_afterwards_kJ_per_mol": {"the rest": -24, "the ligand": 0}}, "ceilings_on_the_rate": {"method": "A rough ceiling, as no path was searched: the equilibrium constant, times the rate at which the two products would rejoin if every collision of hard spheres 5 Å across did so, and at most kT/h. A barrier to rejoining, a change of spin or the need to line up makes the real rate lower, perhaps by powers of ten. It's the forward rate alone, in the high-pressure limit, so a small molecule at a reactor's pressure can be far slower, and a surface far faster. The rates aren't checked against measurements, and an error of 10 kJ/mol changes one 8-fold at 300 °C. The methods share their entropies, whose error can be tenfold too, and isn't in the spread.", "200 °C": {"log10_of_the_rate_per_s": {"ωB97M-V": 9.0, "PBE0-D3(BJ)": 9.0, "r²SCAN-D4": 8.6, "ωB97M(2)": 8.6, "CCSD(T)": 9.4}, "spread_across_methods_in_powers_of_ten": 0.7, "in_ωB97M-V": {"set_by": "the products' parting", "ΔH_kJ_per_mol": 68, "log10_of_the_prefactor_of_exp(−ΔH/RT)_per_s": 16.5}}, "300 °C": {"log10_of_the_rate_per_s": {"ωB97M-V": 10.4, "PBE0-D3(BJ)": 10.4, "r²SCAN-D4": 10.1, "ωB97M(2)": 10.1, "CCSD(T)": 10.7}, "spread_across_methods_in_powers_of_ten": 0.6, "in_ωB97M-V": {"set_by": "the products' parting", "ΔH_kJ_per_mol": 67, "log10_of_the_prefactor_of_exp(−ΔH/RT)_per_s": 16.5}}, "400 °C": {"log10_of_the_rate_per_s": {"ωB97M-V": 11.4, "PBE0-D3(BJ)": 11.3, "r²SCAN-D4": 11.1, "ωB97M(2)": 11.1, "CCSD(T)": 11.6}, "spread_across_methods_in_powers_of_ten": 0.5, "in_ωB97M-V": {"set_by": "the products' parting", "ΔH_kJ_per_mol": 65, "log10_of_the_prefactor_of_exp(−ΔH/RT)_per_s": 16.4}}}, "species": [{"species": "Cu(nacnac)(NH3)", "name": "ammine(N,N'-dimethyl-2,4-pentanediiminato)copper", "formula": "C7H16CuN3", "spin": "singlet", "starts_relaxed": {"by the learned potential": 40, "by DFT, until clearly higher": 1}, "in_PBE0-D3(BJ)": {"bonds_to_the_centre": [{"ligand": "nacnac", "count": 1, "binds": "by 2 of its 2 possible donor atoms", "distances_Å": {"Cu–N": [1.923, 1.932]}, "sum_of_those_bonds'_orders": 0.61, "ligand's_intrinsic_charge_e": -0.75}, {"ligand": "NH3", "count": 1, "distances_Å": {"Cu–N": 2.006}, "bond_order": 0.28, "relaxed_force_constant_N_per_m": 95, "ligand's_intrinsic_charge_e": 0.12}], "angles_degrees": {"N–Cu–N": [104, 127, 130]}, "centre's_charge_e": {"intrinsic": 0.63, "Bader": 0.57}, "dipole_moment_D": 4.64, "highest_filled_level_eV": -4.5, "orbital_gap_eV": 3.69, "zero_point_energy_kJ_per_mol": 606.5, "entropy_at_298_K_J_per_mol_K": 506, "strongest_harmonic_infrared_bands_[cm⁻¹,km/mol]": [[1421, 227], [1541, 453], [1575, 261], [1608, 213], [2983, 259]], "atoms_Å": "Cu 0.000 0.000 0.000; C -0.324 4.209 0.160; C 0.175 2.787 0.180; N -0.676 1.799 -0.034; C -2.060 2.136 -0.280; C 1.548 2.624 0.432; C 2.336 1.463 0.521; C 3.798 1.684 0.812; N 1.883 0.232 0.369; C 2.822 -0.858 0.491; H -0.776 4.455 -0.804; H -1.095 4.365 0.919; H 0.486 4.910 0.347; H -2.632 1.220 -0.429; H -2.196 2.754 -1.177; H -2.523 2.676 0.556; H 2.089 3.548 0.584; H 4.096 1.179 1.734; H 4.022 2.743 0.913; H 4.423 1.276 0.013; H 3.631 -0.812 -0.250; H 2.300 -1.803 0.338; H 3.295 -0.907 1.481; N -0.956 -1.742 -0.279; H -0.405 -2.542 0.008; H -1.830 -1.782 0.231; H -1.178 -1.869 -1.259"}}, {"species": "Cu(nacnac)", "name": "(N,N'-dimethyl-2,4-pentanediiminato)copper", "formula": "C7H13CuN2", "spin": "singlet", "spins_tried": ["singlet", "triplet"], "starts_relaxed": {"by the learned potential": 30, "by DFT, until clearly higher": 2}, "in_PBE0-D3(BJ)": {"bonds_to_the_centre": [{"ligand": "nacnac", "count": 1, "binds": "by 2 of its 2 possible donor atoms", "distances_Å": {"Cu–N": [1.844, 1.844]}, "sum_of_those_bonds'_orders": 0.78, "ligand's_intrinsic_charge_e": -0.63}], "angles_degrees": {"N–Cu–N": [121]}, "centre's_charge_e": {"intrinsic": 0.63, "Bader": 0.57}, "dipole_moment_D": 0.06, "highest_filled_level_eV": -5.25, "orbital_gap_eV": 4.65, "zero_point_energy_kJ_per_mol": 508.7, "entropy_at_298_K_J_per_mol_K": 439, "strongest_harmonic_infrared_bands_[cm⁻¹,km/mol]": [[1423, 343], [1466, 114], [1525, 462], [1578, 174], [3004, 186]], "atoms_Å": "Cu 0.000 0.000 0.000; C 2.322 -3.266 -0.296; C 1.649 -1.921 -0.370; N 0.532 -1.735 0.327; C 0.001 -2.812 1.128; C 2.284 -0.961 -1.193; C 2.008 0.382 -1.539; C 2.992 1.030 -2.477; N 0.975 1.101 -1.113; C 0.823 2.468 -1.553; H 3.222 -3.290 -0.906; H 2.598 -3.509 0.734; H 1.652 -4.058 -0.639; H -0.253 -3.693 0.528; H -0.909 -2.476 1.620; H 0.700 -3.136 1.908; H 3.182 -1.339 -1.662; H 3.786 0.341 -2.751; H 2.496 1.366 -3.391; H 3.444 1.914 -2.019; H 0.716 2.547 -2.641; H -0.072 2.892 -1.103; H 1.672 3.097 -1.261"}}, {"species": "NH3", "name": "ammonia", "formula": "H3N", "smiles": "N", "spin": "singlet"}], "run_times": ["search over shapes, conformers and spins, with the learned potential OrbMol-v2, 3 runs (4 to 27 atoms): 11 to 164 s each on 4 vCPUs (AMD EPYC, Intel Xeon).", "PBE0-D3(BJ) relaxations and vibrations, in the DFT code (27 atoms): 107 s on 16 vCPUs (AMD EPYC).", "single points in four functionals, with PBE0's charges and bond orders, in the DFT code (27 atoms): 92 s on 16 vCPUs (AMD EPYC).", "PBE0-D3(BJ) relaxations and vibrations, in the DFT code (23 atoms): 264 s on 8 vCPUs (AMD EPYC).", "single points in four functionals, with PBE0's charges and bond orders, in the DFT code (23 atoms): 168 s on 8 vCPUs (AMD EPYC).", "PBE0-D3(BJ) relaxations and vibrations, in the DFT code (4 atoms): 7 s on 4 vCPUs (AMD EPYC).", "single points in four functionals, with PBE0's charges and bond orders, in the DFT code (4 atoms): 15 s on 4 vCPUs (AMD EPYC).", "CCSD(T) in a triple-zeta basis, and MP2 in a quadruple-zeta one, in the DFT code, 2 runs (23 to 27 atoms): 33 to 47 s each on one H200.", "CCSD(T) in a triple-zeta basis, and MP2 in a quadruple-zeta one, in the DFT code (4 atoms): 3 s on 4 vCPUs (AMD EPYC).", "PBE0-D3(BJ) single points of the two unrelaxed fragments, in the DFT code (23 atoms): 32 s on 8 vCPUs (AMD EPYC)."]}